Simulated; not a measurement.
{"formula": "ScCoIr2B", "space_group": "P4/mmm", "property": "Mössbauer parameters", "of": {"nucleus": "193Ir"}, "method": {"name": "r²SCAN", "program": "dft", "known_error": "These runs use the DFT code's usual PAW data, as the ground state did."}, "notes": ["The hyperfine field rests on the calculated magnetic order, leaves out its orbital and dipolar parts, which can be as large, and isn't given as a value. It has hardly been tested at this nucleus, and may be several times off.", "Spin–orbit coupling is left out, which can move the gradients at and beside Ir. In our tests it moved some heavy elements' by next to nothing, and Bi's in Bi₂Se₃ by over half.", "The gradients are those of the magnetic state, whose order, uneven filling of the orbitals or slight distortion can give a site a gradient or an asymmetry that the structure's symmetry forbids.", "The remaining notes are on the crystal's structure and ground state.", "r²SCAN puts the magnetic metals Cr, Fe and Co too low in energy beside many of their compounds, so one that has been made can seem unstable, most of all where that element is among its competing phases.", "r²SCAN can give a metal moments that are too large, or that the real one lacks, and can choose the wrong order."], "values": {"sites": {"Ir": {"isomer_shift_mm_per_s": 0.22, "quadrupole_splitting_mm_per_s": -2.99, "Vzz_1e21_V_per_m2": -19.1, "asymmetry": 0.3, "Vzz_axis": "at right angles to c (towards a neighbouring B)", "contact_hyperfine_field_T": null}}}, "structure": {"cell": {"a": 4.095, "c": 3.973}, "sites": [["Sc", "1a", 0, 0, 0], ["Co", "1c", 0.5, 0.5, 0], ["Ir", "2e", 0, 0.5, 0.5], ["B", "1d", 0.5, 0.5, 0.5]], "relaxed_in": "r²SCAN", "starting_structure": "a calculated one from the Alexandria database"}, "ground_state": {"method": "r²SCAN", "program": "dft", "energy_above_hull_meV_per_atom": 92, "magnetic_order": "ferromagnetic"}, "notes_on_the_results": {"notes": ["The parameters are for atoms at rest. Velocities are for the γ ray of 73 keV. The splitting has the sign of eQVzz, for the ground level's tabulated quadrupole moment Q of +751 mb (Stone, IAEA, INDC(NDS)-0833, 2021).", "At Ir the calculation gives a contact hyperfine field of +15.4 T, counted as positive along the crystal's net spin moment.", "By Löwdin's projections in the DFT code, Ir's d orbitals hold 8.00 electrons, and dxy + dx²−y² − (dxz + dyz)/2 − dz² is +0.39, with z along the axis of Vzz. These counts move charge from anions to cations, so they compare only between sites with like neighbours, and to about 0.03 electron. A positive imbalance makes Vzz more positive, but uneven p orbitals, which aren't counted, often outweigh it.", "The isomer shift is against Ir metal, from the density at the nucleus by a straight line that is fitted to the measured shifts of 7 sites. So few sites make the known error itself unsure, and five of them are complex ions, which we calculated in salts of our own choice."]}, "run_times": {"this_property": ["r²SCAN single point with electric field gradients (5 atoms, 5,600 k-points, spin-polarised): 93 s on 4 vCPUs (Intel Xeon).", "r²SCAN single point with electric field gradients on a coarser k-mesh as a check (5 atoms, 2,662 k-points, spin-polarised): 69 s on 4 vCPUs (Intel Xeon).", "r²SCAN single point (5 atoms, 1,792 k-points, spin-polarised): 46 s on 4 vCPUs (AMD EPYC).", "Together these used 14 vCPU-minutes."]}}